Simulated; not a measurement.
{"formula": "SiI4", "space_group": "Pa-3", "property": "relaxed structure and ground state", "method": {"name": "r²SCAN", "program": "ABINIT 10.8.3", "in_general": "The crystal is relaxed with density functional theory in ABINIT, a plane-wave PAW code, using r²SCAN, a meta-GGA functional, with spin. DFT starts from a learned potential's guess (PET-MAD or PET-OMat) where that lies near the starting structure, and from the starting structure too where the guess goes far. A few collinear magnetic orders are tried wherever a moment survives, and the relaxation keeps the starting symmetry unless such an order lowers it. All this is at 0 K, for perfectly ordered crystals, without zero-point energy, spin–orbit coupling, a Hubbard U or long-range dispersion forces. ABINIT's PAW files are the JTH set, which was made with PBE.", "caveats": ["Spin–orbit coupling, which is left out, may narrow this gap. In our tests on 207 iodides, pooled over methods from PBE and r²SCAN to hybrids and G₀W₀, it took 0.2 eV off the gap in the median, and up to 0.5."]}, "structure": {"cell": {"a": 12.291}, "sites": [["Si", "8c", 0.1318, 0.1318, 0.1318], ["I", "8c", 0.2464, 0.2464, 0.2464], ["I", "24d", 0.0097, 0.2469, 0.0241]], "relaxed_in": "r²SCAN", "starting_structure": "a measured one from the Crystallography Open Database", "before_relaxation": {"space_group": "Pa-3", "cell": {"a": 11.98}, "sites": [["Si", "8c", 0.1307, 0.1307, 0.1307], ["I", "8c", 0.2471, 0.2471, 0.2471], ["I", "24d", 0.0081, 0.248, 0.02]]}}, "values": {"volume_Å3_per_atom": 46.42, "density_g_per_cm3": 3.83, "formation_energy_eV_per_atom": -0.422, "band_gap_eV": 3.15, "least_direct_gap_eV": 3.15, "magnetic_order": "none"}, "measured": ["Measured at an unlisted temperature: a = 11.980 Å (Monatshefte für Chemie 131, 813, 2000; COD 1525681). The relaxed volume is 8.0% larger. In the measured cell, the relaxed fractional coordinates put every atom within 0.06 Å of its measured place."], "notes_on_the_results": {"notes": ["Relaxed SiI₄: space group Pa-3, 40 atoms in the primitive cell, 46.42 Å³ per atom, 3.83 g/cm³", "Neighbours: Si has 4 I (1 at 2.44 and 3 at 2.45 Å) [SiI₄ tetrahedron]. I1 has 1 Si at 2.44 Å. I2 has 1 Si at 2.45 Å.", "The strongest bonds, judged by their lengths, form separate SiI₄ groups, and the shortest contact between those is I–I at 4.29 Å.", "Formation energy: −0.422 eV per atom, from Si (space group Fd-3m) and solid I₂ (space group Cmce).", "Magnetism: no moments survive from a start with parallel spins.", "Band gap (r²SCAN): 3.15 eV, direct, at Γ. Spin–orbit coupling, which is left out, may narrow this gap. In our tests on 207 iodides, pooled over methods from PBE and r²SCAN to hybrids and G₀W₀, it took 0.2 eV off the gap in the median, and up to 0.5."]}, "run_times": {"this_calculation": ["ABINIT, r²SCAN single point (40 atoms, 4 k-points, spin-polarised, light settings): 24 min on 16 vCPUs (AMD EPYC).", "The learned potential PET-OMat, finite-difference Hessian to precondition DFT's relaxation, 2 runs (40 atoms): 9 to 11 s each on 4 vCPUs.", "ABINIT, r²SCAN relaxation, 2 runs (40 atoms): 26 min (4 k-points, 4 steps) and 40 min (3×3×3 k-mesh, 3 steps) on 16 vCPUs (AMD EPYC).", "ABINIT, r²SCAN single point with band energies (40 atoms, 2×2×2 k-mesh, bands at 8 k-points): 18 min on 16 vCPUs (AMD EPYC).", "Together these used 29 vCPU-hours."]}}